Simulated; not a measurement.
{"formula": "AgCuZnSiTe4", "space_group": "I-4", "property": "point defect", "of": {"defect": "F on Te's site"}, "method": {"name": "HSE06 supercell at one k-point, with the atoms held where r²SCAN+rVV10 left them after a search in PBEsol, and corrected for its size", "program": "VASP 6.6.1, with our DFT code for the band gap and the permittivities, our DFT code for the step to the valence-band top, and pydefect 0.10.1 for the correction", "known_error": "Twenty donors' levels were 0.13 eV from measured ones on average, but the eight deeper than 0.1 eV were 0.3 off and the worst 1.2. Any check of this hybrid's levels against measurement, here or in the notes, used r²SCAN's step from the supercell's highest filled level to the valence-band top. None was repeated with the hybrid's own step, which is used here. That step is calculated in our DFT code, and is taken to be the same in VASP."}, "notes": ["Charges from +1 to −1 were calculated, in a supercell of 48 atoms whose images lie 11.3 Å apart. There, at one mean-value k-point, away from Γ, VASP relaxed eleven defect structures with PBEsol, and then, with r²SCAN+rVV10, the best at each charge that the defect held. A relaxation stops, often at its first step in the second functional, once it is predicted to gain under 4 meV more in the first or 8 meV in the second, and that gain is counted. One that runs out of steps may have up to 50 meV left. The size correction (after Kumagai and Oba) uses a static permittivity of 11.1 to 11.9 by axis, from our DFT code's perturbation theory with r²SCAN. That functional gives this crystal a direct gap of only 0.48 eV, so the permittivity is a rough one, from a coarse k-mesh that avoids the points of high symmetry.", "Only the nearest neighbours are listed, so longer bonds may be left out.", "The remaining notes are on the crystal's structure and ground state.", "The ground state's two gaps alone don't show whether spin–orbit coupling has inverted the bands.", "r²SCAN+rVV10 puts Cu's and Ag's filled d levels too high, so such a compound's gap is typically 0.6 to 1.1 eV too narrow, and can close.", "With spin–orbit coupling a gap in r²SCAN+rVV10 is usually too narrow, unless the bands are inverted, so it needn't be nearer the real one than the gap without."], "caution": "Some of these results are doubtful; see the notes after them.", "structure": {"cell": {"a": 6.038, "c": 12.176}, "sites": [["Ag", "2a", 0, 0, 0], ["Cu", "2b", 0, 0, 0.5], ["Zn", "2c", 0, 0.5, 0.25], ["Si", "2d", 0, 0.5, 0.75], ["Te", "8g", 0.228, 0.2461, 0.6266]], "relaxed_in": "r²SCAN+rVV10", "starting_structure": "a calculated one from the Open Quantum Materials Database"}, "values": {"host_band_gap_eV": 0.98, "stable_charges": [1, -1], "further_charges_may_be_stable": true, "transition_levels": [{"charges": "+1/-1", "above_valence_band_eV": 0.92, "below_conduction_band_eV": 0.06}]}, "ground_state": {"method": "r²SCAN+rVV10", "program": "our DFT code", "energy_above_hull_meV_per_atom": 28, "magnetic_order": "none"}, "notes_on_the_results": {"notes": ["VASP then ran HSE06 on three of the defect's structures and on the perfect cell, with the atoms held. Those are the states that were stable in r²SCAN or might become so, and the hybrid hasn't tested any other charge. The valence-band top is the perfect cell's highest level, moved by HSE06's own step from its k-point to the true top, and the gap of 1.0 eV is HSE06's by our DFT code. These values leave out spin–orbit coupling, which narrows the ground state's gap by 0.17 eV. The step from the perfect cell's highest filled level to the valence-band top is 0.35 eV, by two HSE06 runs in our DFT code on r²SCAN+rVV10's structures: the perfect supercell at its one k-point, and the crystal's own cell on a k-mesh. Having only one k-point shifts that level, usually downwards through the exact exchange, and counting the step from it cancels that error.", "As the Fermi level rises through the gap, the defect's charge goes from +1 to −1. (+1/−1) lies 0.92 eV above the valence-band top and 0.06 eV below the conduction-band bottom. It takes more than one electron at once, but there the charge 0 lies 0.05 eV higher by a hydrogen-like estimate, so near that a negative U isn't shown.", "Counting from the valence-band top, the study from r²SCAN+rVV10's energies, in the same gap, has (+1/−1) at 0.73 eV.", "At a charge of +1, it has 1 Si at 1.62 Å, where Te had 1 Cu at 2.55 Å, 1 Si at 2.55 Å, 1 Zn at 2.68 Å and 1 Ag at 2.72 Å (of which 1 Ag is now 3.53 Å away, 1 Cu is now 3.69 Å away and 1 Zn is now 3.90 Å away), and lies 1.0 Å off the site. At a charge of −1, it has 1 Zn at 1.94 Å, 1 Cu at 2.29 Å and 1 Ag at 2.46 Å, where Te had 1 Cu at 2.55 Å, 1 Si at 2.55 Å, 1 Zn at 2.68 Å and 1 Ag at 2.72 Å (of which 1 Si is now 3.36 Å away), and lies 1.2 Å off the site, and one Ag atom has moved 1.3 Å towards the defect's site.", "The level (+1/−1) lies so near the conduction-band bottom that the charge −1 may not be stable."]}, "run_times": {"this_property": ["Our DFT code, r²SCAN single point, 2 runs (8 atoms): 7 s (4×4×4 k-mesh) and 31 s (200 k-points) on 4 vCPUs (Intel Xeon).", "Our DFT code, r²SCAN single point with band energies, 3 runs (8 atoms): from 6 s (5×5×5 k-mesh, bands at 3 k-points) to 46 s (5×5×5 k-mesh, bands at 97 k-points) on 4 vCPUs, summing to 63 s.", "Our DFT code, HSE06 single point with band energies (8 atoms, 75 k-points, bands at 2 k-points): 2.1 min on 16 vCPUs (AMD EPYC).", "Our DFT code, HSE06 single point (8 atoms, 75 k-points): 58 s on 16 vCPUs (AMD EPYC).", "Our DFT code, r²SCAN DFPT permittivity and Born charges with their ground state (8 atoms, 4×4×4 k-mesh): 3.7 min on 16 vCPUs (AMD EPYC).", "Our DFT code, r²SCAN DFPT Γ-point phonons with their ground state (8 atoms, 4×4×4 k-mesh): 13 min on 16 vCPUs (AMD EPYC).", "pydefect, finite-size charge corrections, 12 runs: 2 to 3 s each on 4 vCPUs (AMD EPYC), summing to 25 s.", "Our DFT code, HSE06 single point of the perfect supercell for the step to the valence-band top (48 atoms, 1 k-point): 46 s on 16 vCPUs (Intel Xeon).", "Our DFT code, HSE06 single point with band edges for the step to the valence-band top (8 atoms, 100 k-points): 26 s on 16 vCPUs (Intel Xeon).", "Its runs, timed or not, include those on the perfect crystal, and the semilocal search for the defect's structures."]}}